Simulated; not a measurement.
{"formula": "Dy2Ti2O7", "space_group": "Fd-3m", "property": "shifts of the vibrations at Γ with pressure", "method": {"name": "harmonic modes at Γ, from force constants by perturbation theory in r²SCAN, in cells with 2% less and more volume, with the shape and atoms relaxed", "program": "Our DFT code, with our own scripts for the modes and their slopes", "known_error": "In our tests on 14 insulators without moments, half of 62 measured slopes, all under 10 cm⁻¹ per GPa, were met within 0.4, and nine in ten within 1.1."}, "notes": ["A Grüneisen parameter is −d ln ν/d ln V, and a slope is that times the frequency over the bulk modulus, both at zero pressure and 0 K.", "Under 50 cm⁻¹ neither a Grüneisen parameter nor a slope counts as a value, since a small error in the forces can change them much.", "In our tests, two codes' Grüneisen parameters differed by up to 0.15 for lines above 170 cm⁻¹, and mostly by up to 0.4 for those from 90 to 150, and none under 90 was compared. For a line near 90 cm⁻¹ that pressure softens fast, they were −5.9 and −4.4.", "Polar modes are taken at their transverse frequencies.", "Our tests of these vibrations against measurement had no crystal with a partly filled 4f shell in the core.", "The remaining notes are on the crystal's structure and ground state.", "A real form can lie above another if it is made at high pressure or temperature. DFT can also misrank two forms, as r²SCAN puts rutile above anatase, and hcp Co above bcc.", "Dy is calculated as trivalent, with its 4f electrons held in the core, so their moment and levels are left out. Its PAW file is pslibrary's, regenerated with an added f projector that was set by agreement with VASP.", "The gap in r²SCAN is usually too narrow, but the 4f levels that are left out, above all Pr's and Tb's, can really lie inside a wide gap, and make the real one narrower still."], "caution": "Some of these results are doubtful; see the notes after them.", "structure": {"origin_choice": 2, "cell": {"a": 10.085}, "sites": [["Dy", "16c", 0, 0, 0], ["Ti", "16d", 0.5, 0.5, 0.5], ["O", "8a", 0.125, 0.125, 0.125], ["O", "48f", 0.4199, 0.125, 0.125]], "relaxed_in": "r²SCAN", "starting_structure": "a calculated one from the Materials Project"}, "values": {"highest_mode_slope_cm-1_per_GPa": 4.7, "highest_mode_gruneisen_parameter": 1.26, "least_gruneisen_parameter_of_modes_from_50_cm-1": -0.03, "modes": [{"frequency_cm-1": 18, "symmetry": "T2u", "allowed_in": "neither Raman nor infrared", "gruneisen_parameter": null, "slope_cm-1_per_GPa": null, "kinetic_energy_and_motion": "Dy 86%"}, {"frequency_cm-1": 54, "symmetry": "T2u", "allowed_in": "neither Raman nor infrared", "gruneisen_parameter": 33.6, "slope_cm-1_per_GPa": 8.7, "kinetic_energy_and_motion": "Ti 86%"}, {"frequency_cm-1": 59, "symmetry": "T1u", "allowed_in": "infrared", "gruneisen_parameter": 23.0, "slope_cm-1_per_GPa": 6.5, "kinetic_energy_and_motion": "Ti 84%"}, {"frequency_cm-1": 68, "symmetry": "Eu", "allowed_in": "neither Raman nor infrared", "gruneisen_parameter": 9.7, "slope_cm-1_per_GPa": 3.2, "kinetic_energy_and_motion": "Dy 96%"}, {"frequency_cm-1": 101, "symmetry": "T1u", "allowed_in": "infrared", "gruneisen_parameter": 8.4, "slope_cm-1_per_GPa": 4.1, "kinetic_energy_and_motion": "Dy 69%, O 30%"}, {"frequency_cm-1": 164, "symmetry": "T1u", "allowed_in": "infrared", "gruneisen_parameter": 3.7, "slope_cm-1_per_GPa": 2.9, "kinetic_energy_and_motion": "O 59%, Dy 36%"}, {"frequency_cm-1": 182, "symmetry": "Eu", "allowed_in": "neither Raman nor infrared", "gruneisen_parameter": 1.23, "slope_cm-1_per_GPa": 1.1, "kinetic_energy_and_motion": "O 79%, Ti 21%"}, {"frequency_cm-1": 240, "symmetry": "T1u", "allowed_in": "infrared", "gruneisen_parameter": 1.31, "slope_cm-1_per_GPa": 1.5, "kinetic_energy_and_motion": "O 90%"}, {"frequency_cm-1": 247, "symmetry": "A2u", "allowed_in": "neither Raman nor infrared", "gruneisen_parameter": 2.08, "slope_cm-1_per_GPa": 2.5, "kinetic_energy_and_motion": "Dy 81%, O 16%"}, {"frequency_cm-1": 270, "symmetry": "T1g", "allowed_in": "neither Raman nor infrared", "gruneisen_parameter": 1.58, "slope_cm-1_per_GPa": 2.0, "kinetic_energy_and_motion": "O 100%"}, {"frequency_cm-1": 296, "symmetry": "T2u", "allowed_in": "neither Raman nor infrared", "gruneisen_parameter": 1.82, "slope_cm-1_per_GPa": 2.6, "kinetic_energy_and_motion": "O 100%"}, {"frequency_cm-1": 313, "symmetry": "T2g", "allowed_in": "Raman", "gruneisen_parameter": 1.86, "slope_cm-1_per_GPa": 2.8, "kinetic_energy_and_motion": "O 100%"}, {"frequency_cm-1": 332, "symmetry": "Eg", "allowed_in": "Raman", "gruneisen_parameter": 1.9, "slope_cm-1_per_GPa": 3.0, "kinetic_energy_and_motion": "O 100%"}, {"frequency_cm-1": 362, "symmetry": "A2u", "allowed_in": "neither Raman nor infrared", "gruneisen_parameter": 2.02, "slope_cm-1_per_GPa": 3.5, "kinetic_energy_and_motion": "O 57%, Ti 25%, Dy 18%"}, {"frequency_cm-1": 365, "symmetry": "T1u", "allowed_in": "infrared", "gruneisen_parameter": 2.26, "slope_cm-1_per_GPa": 4.0, "kinetic_energy_and_motion": "Ti 63%, O 35%; stretches Ti–O"}, {"frequency_cm-1": 414, "symmetry": "A2u", "allowed_in": "neither Raman nor infrared", "gruneisen_parameter": -0.03, "slope_cm-1_per_GPa": -0.1, "kinetic_energy_and_motion": "Ti 73%, O 27%"}, {"frequency_cm-1": 439, "symmetry": "T1u", "allowed_in": "infrared", "gruneisen_parameter": 1.82, "slope_cm-1_per_GPa": 3.8, "kinetic_energy_and_motion": "O 92%"}, {"frequency_cm-1": 453, "symmetry": "T2g", "allowed_in": "Raman", "gruneisen_parameter": 1.27, "slope_cm-1_per_GPa": 2.8, "kinetic_energy_and_motion": "O 100%"}, {"frequency_cm-1": 477, "symmetry": "Eu", "allowed_in": "neither Raman nor infrared", "gruneisen_parameter": 1.33, "slope_cm-1_per_GPa": 3.0, "kinetic_energy_and_motion": "Ti 76%, O 20%; stretches Ti–O"}, {"frequency_cm-1": 511, "symmetry": "A1g", "allowed_in": "Raman", "gruneisen_parameter": 1.08, "slope_cm-1_per_GPa": 2.6, "kinetic_energy_and_motion": "O 100%"}, {"frequency_cm-1": 540, "symmetry": "T1u", "allowed_in": "infrared", "gruneisen_parameter": 1.15, "slope_cm-1_per_GPa": 3.0, "kinetic_energy_and_motion": "O 72%, Ti 27%; stretches Ti–O"}, {"frequency_cm-1": 547, "symmetry": "T1g", "allowed_in": "neither Raman nor infrared", "gruneisen_parameter": 1.97, "slope_cm-1_per_GPa": 5.2, "kinetic_energy_and_motion": "O 100%; stretches Ti–O"}, {"frequency_cm-1": 585, "symmetry": "T2u", "allowed_in": "neither Raman nor infrared", "gruneisen_parameter": 1.76, "slope_cm-1_per_GPa": 4.9, "kinetic_energy_and_motion": "O 100%; stretches Ti–O"}, {"frequency_cm-1": 587, "symmetry": "T2g", "allowed_in": "Raman", "gruneisen_parameter": 1.28, "slope_cm-1_per_GPa": 3.6, "kinetic_energy_and_motion": "O 100%"}, {"frequency_cm-1": 786, "symmetry": "T2g", "allowed_in": "Raman", "gruneisen_parameter": 1.26, "slope_cm-1_per_GPa": 4.7, "kinetic_energy_and_motion": "O 100%; stretches Ti–O"}], "bulk_modulus_GPa": 209}, "measured": ["Measured: bulk modulus 197 GPa (single crystal, resonant ultrasound spectroscopy)."], "ground_state": {"method": "r²SCAN", "program": "our DFT code", "energy_above_hull_meV_per_atom": 14, "magnetic_order_without_4f_moments": "none"}, "notes_on_the_results": {"notes": ["The lines at 18 and 54 cm⁻¹ would turn imaginary within the range of volume, so their slopes hold only close to the relaxed crystal.", "The lowest frequency is too near zero to tell whether the crystal would distort, since for such a vibration a real one under 20 cm⁻¹ can't be told from an imaginary one.", "A separate calculation of its harmonic spectrum, by frozen waves, found no imaginary mode at its own wavevectors.", "The remaining notes are on the crystal's structure and ground state.", "The crystal lies 14 meV per atom above another structure of this formula, one from the Materials Project in space group P2_1."]}, "run_times": {"this_property": ["Our DFT code, r²SCAN relaxation in a fixed cell, 3 runs (22 atoms, 6×6×6 k-mesh): from 12 s to 17 s (both of those: 3 steps) on 16 vCPUs (AMD EPYC), summing to 42 s.", "Our DFT code, r²SCAN DFPT Γ-point phonons with their ground state, 3 runs (22 atoms, 4×4×4 k-mesh): 2.0 to 4.2 min each on 16 vCPUs, summing to 10 min.", "Together these used 2.9 vCPU-hours."]}}